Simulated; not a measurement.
{"formula": "LiAgPo", "space_group": "F-43m", "property": "effective masses", "method": {"name": "r²SCAN+rVV10 without spin–orbit coupling or phonons, as the bare bands' conductivity masses, averaged over each edge's carriers at 300 K", "program": "The DFT code and BoltzTraP2 26.3.1", "known_error": "In our tests on two lead chalcogenides, of whose gaps spin–orbit coupling takes much, masses without it were about four times the measured ones or more."}, "notes": ["The distance to the next band is the least at one k-point, among the states within 0.1 eV of the edge.", "A density-of-states mass gives the effective density of states at 300 K, and can lie under the conductivity mass where a band isn't parabolic.", "Spin–orbit coupling splits a degenerate valence top, and in our tests on nine cubic crystals made the holes' density-of-states mass 1.8 times lighter.", "The remaining notes are on the crystal's structure and ground state.", "Nearly all the compounds of Po from which the hull is built are copies of like elements' compounds, so a missing competing phase is likelier than usual.", "Without spin–orbit coupling, the gap in r²SCAN+rVV10 of a compound of Pb, Bi or Po can be far wider than the real one, as it is in PbTe and Bi₂Te₃.", "With spin–orbit coupling a gap in r²SCAN+rVV10 is usually too narrow, so it needn't be nearer the real one than the gap without."], "caution": "Some of these results are doubtful; see the notes after them.", "structure": {"cell": {"a": 6.751}, "sites": [["Li", "4a", 0, 0, 0], ["Ag", "4b", 0.5, 0.5, 0.5], ["Po", "4c", 0.25, 0.25, 0.25]], "relaxed_in": "r²SCAN+rVV10", "starting_structure": "a guess, made by putting other elements into another crystal's structure, with its cell estimated from like compounds, by learned potentials and a fit to DFT's volumes"}, "values": {"electron_mass_mₑ": 0.028, "electron_density_of_states_mass_mₑ": 0.022, "effective_density_of_conduction_states_at_300_K_per_cm3": 8.2e+16, "conduction_bottom_at": "Γ", "distance_to_the_next_conduction_band_eV": 3.58, "hole_mass_mₑ": 0.42, "hole_density_of_states_mass_mₑ": 1.3, "effective_density_of_valence_states_at_300_K_per_cm3": 3.7e+19, "valence_top_at": "Γ", "distance_to_the_next_valence_band_eV": 0.0}, "ground_state": {"method": "r²SCAN+rVV10", "program": "dft", "energy_above_hull_meV_per_atom": 69, "magnetic_order": "none"}, "notes_on_the_results": {"notes": ["Spin–orbit coupling, which is left out, takes much of HSE06's gap, so the real masses may be far from these, and even several times lighter.", "Three bands meet at the valence top, to within 5 meV.", "With spin–orbit coupling HSE06 leaves little or no gap, so the real crystal may be a semimetal without these band edges."]}, "run_times": {"this_property": ["r²SCAN+rVV10 single point with band energies, 6 runs (3 atoms, 7×7×7 k-mesh): from 9 s (bands at 35 k-points) to 27 s (bands at 320 k-points) on 4 vCPUs (Intel Xeon), summing to 1.7 min.", "BoltzTraP2, band interpolation and Boltzmann transport (3 atoms, 4 bands, 377 irreducible k-points): 24 s on 4 vCPUs (AMD EPYC).", "Together these used 8.5 vCPU-minutes."]}}